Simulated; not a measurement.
{"material": "amorphous In₇₉Sn₁₁Al₁₀ oxide", "family": "amorphous oxide semiconductors", "design": {"base": "In", "second": "Sn", "second_percent": 11, "third": "Al", "third_percent": 10, "fourth": null, "fourth_percent": 0}, "nominal_atomic_percent": {"Al": 3.91, "In": 30.92, "O": 60.86, "Sn": 4.31}, "method": "One cell of this glass, which learned potentials quenched from the melt and DFT then relaxed. One cell's values scatter about the glass's. Springs kept the hot anions from pairing. So fast a quench leaves more disorder than a real glass has, and the composition may really crystallise or unmix. VASP then calculated the cells in r²SCAN+rVV10 at one k-point, without spin. A cell counts as relaxed if no force is over 0.15 eV/Å. A learned potential proposes how the ions follow a strain or a field, and directions in which it slides are pinned. That can leave one cell's modulus a fifth too high. The moduli are Voigt's averages, an upper bound. Neighbours are counted within 1.32 times the cation's usual distance to its three nearest anions, and their means are over the cations. The mean bond length averages each kind of bond's median. The formation energy is from the elements' crystals and molecules, whose runs had their own cutoff and k-meshes, with no correction. The electrons' responses are plain r²SCAN's. ε∞ is from our DFT code, by perturbation theory on a 3×3×3 mesh, with the cells as VASP had relaxed them. The ions' part of κ is VASP's, with Born charges from a finite field at one k-point. The spectrum is VASP's, of independent electrons on a 3×3×3 mesh, with the empty bands raised by HSE06's shift. Tauc's line is fitted where α is 30,000 to 200,000 per cm, and no gap is given where it ends well below the cells' lowest transitions. The index is at 633 nm, from our DFT code's ε∞, with that spectrum's dispersion.", "check_against_measurements": {"summary": "Against measurements on dense films and bulk glasses of oxides and oxynitrides, this method's mean error, and its root-mean-square error in a change, were: density 1% low and 5% (45 cases); Young's modulus 18% low and 21% (29 cases); index 1% high and 3% (34 cases); dielectric constant κ 3% low and 37% (76 cases); Tauc gap 13% low and 23% (31 cases, and 1 with no value). Over amorphous materials of all sorts, they were 1% high and 2% for 50 bond lengths, and 1% high and 13% for 53 coordination numbers. No formation energy or thermal conductivity was compared. Those cases had ε∞ from VASP's finite field at one k-point, so the index and κ with our DFT code's ε∞ haven't been compared with measurements.", "properties": {"density": {"bar": "met", "least_change_taken_as_resolved": "12%"}, "Young's modulus": {"bar": "missed, with an error in a change of 21% (23% among films), against a bar of 11% and 64% for predicting no change", "least_change_taken_as_resolved": "26%"}, "refractive index": {"bar": "missed, with an error in a change of 4.1% among films, against a bar of 3.5% and 19% for predicting no change", "least_change_taken_as_resolved": "7%"}, "dielectric constant κ": {"bar": "missed, with an error in a change of 37% (45% among films), against a bar of 15% and 90% for predicting no change", "least_change_taken_as_resolved": "57%"}, "mean bond length": {"bar": "missed, with an error in a change of 2.7% among films, against a bar of 2% and 22% for predicting no change", "least_change_taken_as_resolved": "4%"}, "mean coordination number": {"bar": "missed, with an error in a change of 13% (15% among films), against a bar of 10% and 69% for predicting no change", "least_change_taken_as_resolved": "17%"}}}, "atoms_in_the_cell": {"Al": 4, "In": 30, "O": 59, "Sn": 4}, "density_g_per_cm3": 6.473, "youngs_modulus_gpa": 92.873, "mean_coordination": 5.526, "mean_bond_length_angstrom": 2.117, "formation_energy_ev_per_atom": -1.895, "static_dielectric_constant": 15.11, "refractive_index": 2.141, "bulk_modulus_gpa": 93.704, "shear_modulus_gpa": 34.789, "electronic_dielectric_constant": 4.314, "hse06_gap_between_levels_at_gamma_ev": 2.28, "failures": [], "structure_from_the_learned_potential": {"cubic_cell_side_angstrom": 10.863, "positions_angstrom": {"Al": [[1.33, 3.171, 9.291], [3.684, 5.86, 1.915], [6.893, 7.382, 6.665], [9.061, 7.0, 10.673]], "In": [[9.114, 7.751, 3.17], [2.985, 2.212, 5.835], [3.976, 4.731, 10.026], [2.785, 8.458, 5.072], [5.89, 7.716, 0.619], [8.522, 5.169, 5.148], [8.414, 2.119, 9.737], [2.287, 0.868, 10.682], [3.071, 10.385, 7.631], [8.234, 10.042, 1.194], [4.406, 5.619, 6.653], [7.304, 5.141, 9.064], [10.42, 2.447, 1.369], [8.33, 10.529, 5.124], [5.389, 10.724, 10.801], [6.002, 8.247, 3.827], [4.186, 0.035, 2.954], [2.344, 8.584, 1.311], [1.819, 7.045, 8.516], [2.629, 3.032, 2.619], [7.239, 2.015, 2.401], [0.07, 9.557, 9.865], [5.977, 1.932, 5.592], [4.91, 2.178, 8.554], [10.603, 2.709, 4.327], [1.116, 5.478, 4.959], [10.826, 0.731, 7.275], [10.241, 4.668, 7.96], [0.549, 10.499, 3.94], [0.975, 5.604, 0.809]], "O": [[2.898, 4.49, 0.929], [9.543, 9.81, 3.059], [6.111, 6.21, 7.799], [7.787, 5.91, 3.304], [8.536, 6.65, 6.645], [2.965, 6.376, 5.236], [0.547, 6.159, 6.927], [3.392, 1.398, 1.507], [2.331, 9.647, 3.245], [1.758, 3.468, 4.687], [4.295, 6.49, 0.258], [7.407, 0.811, 6.735], [3.052, 8.405, 7.219], [0.84, 4.825, 9.628], [1.826, 0.488, 6.054], [7.287, 8.423, 2.117], [7.419, 6.232, 0.196], [7.778, 8.481, 4.876], [1.317, 0.022, 8.755], [3.966, 4.593, 3.232], [5.19, 6.712, 2.614], [7.083, 0.958, 4.119], [4.467, 0.949, 6.922], [0.518, 2.767, 7.79], [0.674, 8.832, 5.287], [10.151, 4.141, 5.713], [4.543, 3.48, 6.632], [10.104, 0.891, 5.26], [4.361, 9.259, 1.19], [5.878, 6.58, 5.277], [0.169, 8.293, 8.269], [9.324, 0.313, 9.011], [3.045, 2.814, 9.388], [9.202, 6.152, 9.181], [6.818, 3.886, 4.969], [3.212, 5.58, 8.316], [8.994, 3.253, 2.92], [9.009, 3.709, 0.162], [6.527, 8.902, 7.422], [4.608, 9.51, 4.531], [9.396, 8.687, 0.066], [0.709, 1.478, 2.91], [10.213, 6.616, 4.512], [1.174, 10.174, 0.644], [5.775, 3.776, 9.619], [0.652, 2.146, 10.547], [9.767, 6.315, 1.354], [6.883, 9.351, 10.311], [8.673, 1.184, 0.923], [0.668, 4.065, 2.261], [3.912, 0.241, 9.491], [6.14, 0.362, 1.761], [6.611, 1.025, 9.361], [8.442, 3.576, 8.232], [9.282, 9.671, 6.866], [1.398, 7.476, 10.574], [6.483, 3.934, 1.988], [2.182, 6.746, 2.306], [4.221, 1.808, 4.155]], "Sn": [[8.287, 4.842, 1.619], [5.833, 5.044, 3.664], [7.591, 10.311, 8.22], [10.223, 7.862, 6.49]]}}, "structure_relaxed_by_dft": {"cubic_cell_side_angstrom": 10.844, "positions_angstrom": {"Al": [[1.332, 3.164, 9.269], [3.665, 5.848, 1.917], [6.909, 7.393, 6.609], [9.051, 6.992, 10.652]], "In": [[9.093, 7.735, 3.167], [2.958, 2.214, 5.844], [3.974, 4.713, 10.019], [2.782, 8.443, 5.056], [5.874, 7.697, 0.614], [8.501, 5.144, 5.132], [8.404, 2.128, 9.723], [2.284, 0.86, 10.653], [3.066, 10.357, 7.61], [8.21, 10.033, 1.2], [4.407, 5.617, 6.643], [7.295, 5.146, 9.028], [10.402, 2.445, 1.374], [8.308, 10.506, 5.125], [5.37, 10.721, 10.802], [5.979, 8.233, 3.811], [4.179, 0.032, 2.95], [2.331, 8.566, 1.316], [1.82, 7.021, 8.508], [2.633, 3.008, 2.623], [7.226, 2.014, 2.41], [0.057, 9.556, 9.845], [5.956, 1.934, 5.584], [4.91, 2.168, 8.536], [10.589, 2.712, 4.331], [1.133, 5.493, 4.896], [10.805, 0.724, 7.256], [10.232, 4.667, 7.919], [0.549, 10.487, 3.943], [0.967, 5.588, 0.804]], "O": [[2.884, 4.472, 0.934], [9.507, 9.802, 3.078], [6.117, 6.216, 7.755], [7.765, 5.902, 3.294], [8.538, 6.624, 6.632], [2.984, 6.369, 5.215], [0.573, 6.147, 6.892], [3.415, 1.393, 1.478], [2.326, 9.632, 3.237], [1.753, 3.473, 4.691], [4.269, 6.482, 0.257], [7.387, 0.816, 6.74], [3.041, 8.378, 7.205], [0.842, 4.819, 9.598], [1.813, 0.468, 6.02], [7.275, 8.403, 2.118], [7.406, 6.221, 0.194], [7.741, 8.446, 4.905], [1.323, 0.028, 8.735], [3.953, 4.577, 3.226], [5.168, 6.7, 2.6], [7.061, 0.953, 4.124], [4.455, 0.939, 6.901], [0.541, 2.752, 7.756], [0.667, 8.795, 5.26], [10.118, 4.124, 5.724], [4.536, 3.476, 6.625], [10.075, 0.896, 5.248], [4.351, 9.241, 1.202], [5.87, 6.561, 5.249], [0.181, 8.283, 8.261], [9.311, 0.315, 9.008], [3.047, 2.798, 9.374], [9.196, 6.154, 9.154], [6.792, 3.867, 4.954], [3.228, 5.573, 8.31], [8.974, 3.254, 2.926], [9.01, 3.713, 0.161], [6.519, 8.885, 7.423], [4.601, 9.5, 4.538], [9.371, 8.68, 0.071], [0.725, 1.479, 2.902], [10.194, 6.584, 4.481], [1.164, 10.16, 0.648], [5.779, 3.773, 9.598], [0.648, 2.145, 10.529], [9.753, 6.307, 1.35], [6.862, 9.339, 10.291], [8.661, 1.191, 0.926], [0.656, 4.071, 2.278], [3.912, 0.22, 9.465], [6.144, 0.348, 1.778], [6.6, 1.037, 9.366], [8.437, 3.57, 8.211], [9.273, 9.654, 6.861], [1.393, 7.455, 10.569], [6.466, 3.927, 1.975], [2.164, 6.73, 2.327], [4.18, 1.807, 4.139]], "Sn": [[8.273, 4.838, 1.617], [5.814, 5.038, 3.653], [7.567, 10.299, 8.227], [10.218, 7.843, 6.486]]}}, "run_times": ["r²SCAN response to a field in our DFT code, 4 runs (97 to 100 atoms): 26 to 32 s each on one H100."]}